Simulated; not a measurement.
{"formula": "K3Ca(CO3)(PO4)", "space_group": "P2_1/m", "property": "relaxed structure and formation energy", "method": {"name": "r²SCAN", "program": "dft", "known_error": "On oxides and halides in our tests, it missed measured formation enthalpies by 0.07 eV per atom and volumes by 1% on average. Its competing phases and elements may have used any of our builds. Put on one zero, their energies agreed within 0.13 meV per atom in nine of ten, but about one magnetic run in fifty ended in another state."}, "notes": ["A learned potential took the relaxation's first steps, and DFT finished it. No distortion of lower symmetry was looked for, except any that an order of spins or orbitals brings, so the crystal may be unstable against one.", "The hull is built from a list of measured and predicted phases of these elements, in the same method. Most of those were relaxed by a learned potential and then loosely by DFT, which in a few left the potential's cell as it was.", "A label such as K1 counts that element's sites, in the structure's order.", "Our list of phases has no other structure of this formula, so none was compared.", "The relaxed crystal is itself among the listed phases, one from the Materials Project.", "The gap in r²SCAN is typically 20 to 30% too narrow, by our tests."], "structure": {"cell": {"a": 5.671, "b": 7.186, "c": 9.796, "beta": 90.84}, "sites": [["K", "2e", 0.2426, 0.25, 0.4232], ["K", "4f", 0.2568, 0.5074, 0.7645], ["Ca", "2e", 0.775, 0.25, 0.864], ["C", "2e", 0.7469, 0.25, 0.5759], ["P", "2e", 0.2884, 0.25, 0.0866], ["O", "2e", 0.1465, 0.25, 0.9511], ["O", "2e", 0.5553, 0.25, 0.6466], ["O", "2e", 0.5551, 0.25, 0.0543], ["O", "2e", 0.7373, 0.25, 0.4449], ["O", "2e", 0.9485, 0.25, 0.6398], ["O", "4f", 0.2312, 0.075, 0.1721]], "relaxed_in": "r²SCAN", "before_relaxation": {"source": "a calculated one from the Materials Project", "space_group": "P2_1/m", "cell": {"a": 5.757, "b": 7.284, "c": 9.91, "beta": 91.36}, "sites": [["K", "2e", 0.238, 0.25, 0.4169], ["K", "4f", 0.2562, 0.5062, 0.7608], ["Ca", "2e", 0.7786, 0.25, 0.8664], ["C", "2e", 0.7395, 0.25, 0.5743], ["P", "2e", 0.2938, 0.25, 0.0822], ["O", "2e", 0.1571, 0.25, 0.9446], ["O", "2e", 0.5508, 0.25, 0.6452], ["O", "2e", 0.5604, 0.25, 0.0555], ["O", "2e", 0.7273, 0.25, 0.4432], ["O", "2e", 0.9414, 0.25, 0.6375], ["O", "4f", 0.2333, 0.0753, 0.166]]}}, "values": {"formation_energy_eV_per_atom": -2.437, "energy_above_hull_meV_per_atom": 0, "cohesive_energy_eV_per_atom": 5.17, "band_gap_eV": 5.06, "gap_is_direct": false, "least_direct_gap_eV": 5.08, "density_g_per_cm3": 2.6, "volume_Å3_per_atom": 15.35, "magnetic_order": "none", "dimensions_of_bonding": 3, "is_polar": false, "nearest_neighbours_Å": {"C–O": 1.28, "P–O": 1.54, "Ca–O": 2.26, "K–O": 2.68}, "neighbours": {"K1": "6 O at 2.72 to 2.88 Å and 4 C (1 at 3.20, 1 at 3.21 and 2 at 3.59 Å)", "K2": "7 O at 2.68 to 3.00 Å", "Ca": "6 O at 2.26 to 2.45 Å", "C": "3 O (1 at 1.28 and 2 at 1.30 Å) and 4 K (1 at 3.20, 1 at 3.21 and 2 at 3.59 Å)", "P": "4 O (1 at 1.54 and 3 at 1.55 Å)", "O1 and O3": "1 P at 1.54 to 1.55 Å, 1 Ca at 2.26 Å and 2 K at 2.68 to 2.70 Å", "O2 and O5": "1 C at 1.30 Å, 1 Ca at 2.42 to 2.45 Å and 3 K at 2.72 to 2.81 Å", "O4": "1 C at 1.28 Å and 4 K (2 at 2.69, 1 at 2.81 and 1 at 2.88 Å)", "O6": "1 P at 1.55 Å, 1 Ca at 2.36 Å and 3 K (1 at 2.76, 1 at 2.89 and 1 at 3.00 Å)"}, "shortest_distances_of_other_pairs_Å": {"K–P": 3.31, "K–Ca": 3.45, "K–K": 3.49}, "lowest_mixture_of_other_formulas": [{"formula": "KCaPO4", "space_group": "Pnma", "share_of_atoms": 0.538, "formation_energy_eV_per_atom": -2.878, "structure_is_by_analogy": true}, {"formula": "K2CO3", "space_group": "P2_1/c", "share_of_atoms": 0.462, "formation_energy_eV_per_atom": -1.914, "structure_is_from": "the Materials Project"}], "energy_above_that_mixture_meV_per_atom": -4}, "notes_on_the_results": {"notes": ["Through its 6 O, Ca shares an edge with 1 C, and corners with 4 P. Through its 3 O, C shares an edge with 1 Ca. Through its 4 O, P shares corners with 4 Ca. That count leaves out K.", "The formation energy is relative to bcc K, fcc Ca, graphite, black P (measured enthalpies usually start from red P or else from white P, which lies higher) and O₂ molecules.", "No moments survive from a start with parallel spins.", "The band gap is indirect, from a point near k = (0.15, 0.17, −0.23) to Γ. At their nearest, the two edges' k-points lie 0.26 Å⁻¹ apart. The least direct gap lies at Γ. Here k is in the reciprocal axes of the conventional cell."]}, "run_times": {"relaxation_and_ground_state": ["The learned potential PET-MAD, first guess at the structure, which DFT may not use (26 atoms): 14 s on 4 vCPUs (AMD EPYC).", "r²SCAN single point (26 atoms, 24 k-points, spin-polarised): 68 s on 4 vCPUs (Intel Xeon).", "r²SCAN single point (26 atoms, 96 k-points): 21 s on 16 vCPUs (Intel Xeon).", "r²SCAN relaxation (26 atoms, 24 k-points, 5 steps): 18 s on 16 vCPUs (Intel Xeon).", "r²SCAN single point with band energies, 3 runs (26 atoms, 24 k-points): from 6 s (bands at 20 k-points) to 29 s (bands at 74 k-points) on 16 vCPUs (Intel Xeon), summing to 42 s.", "Together these used 27 vCPU-minutes."]}}